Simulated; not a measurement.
{"series": "Hf adatoms on faces of W", "what_changes": "the face", "about": "These values are gathered from the members' own records, and the series may have further members that aren't given here. A pair of members is compared in the methods that have both. The methods disagree on it if two put it in opposite orders, each by more than any stated margin, and it's otherwise too close to tell if one is within that margin. Signs are counted likewise. A percentage is null where the mean size is within the margin. Agreement between methods doesn't show that they're right.", "quantities": [{"quantity": "barrier for hopping, in the easiest direction, in eV", "methods_and_checks": ["Plane-wave PAW in the DFT code. Sites and paths were searched on a learned potential that was corrected to each member's first method, and were converged in every semilocal one, while any hybrid's values are single points. A barrier for hopping is the highest saddle on the lowest route that was found from the adatom's lowest site to a copy of it, less that site's energy. On flat faces, mostly of metals, r²SCAN+rVV10's barriers have a median error of 26% against 87 measurements, which misses our mark of 20%."], "members": [{"member": "W(100)", "note": "Its own record lists a doubt.", "r²SCAN+rVV10": 1.287, "PBEsol": 1.378, "RPBE": 1.342}, {"member": "W(110)", "r²SCAN+rVV10": 0.528, "PBEsol": 0.529, "RPBE": 0.494}, {"member": "W(211)", "note": "Its own record lists a doubt.", "PBEsol": 0.579, "r²SCAN+rVV10": 0.607, "RPBE": 0.565}], "agreement": {"margin": 0.02, "all methods": {"on_each_member's_sign": {"agree": 3, "disagree": 0}, "on_each_pair's_order": {"agree": 3, "disagree": 0}}, "PBEsol against r²SCAN+rVV10": {"on_each_member's_sign": {"agree": 3, "disagree": 0}, "on_each_pair's_order": {"agree": 3, "disagree": 0}, "mean_difference": 0.0213, "mean_absolute_difference_as_percent_of_the_mean_size": 5.0, "mean_absolute_difference_in_changes_between_members_as_percent_of_their_mean_size": 15.7}, "RPBE against r²SCAN+rVV10": {"on_each_member's_sign": {"agree": 3, "disagree": 0}, "on_each_pair's_order": {"agree": 3, "disagree": 0}, "mean_difference": -0.007, "mean_absolute_difference_as_percent_of_the_mean_size": 5.4, "mean_absolute_difference_in_changes_between_members_as_percent_of_their_mean_size": 12.8}}}, {"quantity": "barrier for hopping, in any other direction, in eV", "methods_and_checks": ["Plane-wave PAW in the DFT code. Sites and paths were searched on a learned potential that was corrected to each member's first method, and were converged in every semilocal one, while any hybrid's values are single points. A barrier for hopping is the highest saddle on the lowest route that was found from the adatom's lowest site to a copy of it, less that site's energy. On flat faces, mostly of metals, r²SCAN+rVV10's barriers have a median error of 26% against 87 measurements, which misses our mark of 20%."], "members": [{"member": "W(100)", "note": "Its own record lists a doubt.", "r²SCAN+rVV10": 1.826, "PBEsol": 1.908, "RPBE": 1.721}, {"member": "W(211)", "note": "Its own record lists a doubt.", "PBEsol": 2.876, "r²SCAN+rVV10": 2.92, "RPBE": 2.628}], "agreement": {"margin": 0.02, "all methods": {"on_each_member's_sign": {"agree": 2, "disagree": 0}, "on_each_pair's_order": {"agree": 1, "disagree": 0}}, "PBEsol against r²SCAN+rVV10": {"on_each_member's_sign": {"agree": 2, "disagree": 0}, "on_each_pair's_order": {"agree": 1, "disagree": 0}, "mean_difference": 0.019, "mean_absolute_difference_as_percent_of_the_mean_size": 2.7, "mean_absolute_difference_in_changes_between_members_as_percent_of_their_mean_size": 11.5}, "RPBE against r²SCAN+rVV10": {"on_each_member's_sign": {"agree": 2, "disagree": 0}, "on_each_pair's_order": {"agree": 1, "disagree": 0}, "mean_difference": -0.198, "mean_absolute_difference_as_percent_of_the_mean_size": 8.4, "mean_absolute_difference_in_changes_between_members_as_percent_of_their_mean_size": 17.1}}}, {"quantity": "barrier for exchange with a surface atom, in eV", "methods_and_checks": ["Plane-wave PAW in the DFT code. Sites and paths were searched on a learned potential that was corrected to each member's first method, and were converged in every semilocal one, while any hybrid's values are single points. In an exchange the adatom takes a surface atom's place, and that atom becomes the adatom. On flat faces, mostly of metals, r²SCAN+rVV10's barriers have a median error of 26% against 87 measurements, which misses our mark of 20%."], "members": [{"member": "W(100)", "note": "Its own record lists a doubt.", "r²SCAN+rVV10": 2.03, "PBEsol": 1.895, "RPBE": 1.884}, {"member": "W(211)", "note": "Its own record lists a doubt.", "PBEsol": 2.204, "r²SCAN+rVV10": 2.342, "RPBE": 2.119}], "agreement": {"margin": 0.02, "all methods": {"on_each_member's_sign": {"agree": 2, "disagree": 0}, "on_each_pair's_order": {"agree": 1, "disagree": 0}}, "PBEsol against r²SCAN+rVV10": {"on_each_member's_sign": {"agree": 2, "disagree": 0}, "on_each_pair's_order": {"agree": 1, "disagree": 0}, "mean_difference": -0.136, "mean_absolute_difference_as_percent_of_the_mean_size": 6.2, "mean_absolute_difference_in_changes_between_members_as_percent_of_their_mean_size": 1.0}, "RPBE against r²SCAN+rVV10": {"on_each_member's_sign": {"agree": 2, "disagree": 0}, "on_each_pair's_order": {"agree": 1, "disagree": 0}, "mean_difference": -0.184, "mean_absolute_difference_as_percent_of_the_mean_size": 8.4, "mean_absolute_difference_in_changes_between_members_as_percent_of_their_mean_size": 24.7}}}, {"quantity": "adsorption energy, in eV", "methods_and_checks": ["Plane-wave PAW in the DFT code. Sites and paths were searched on a learned potential that was corrected to each member's first method, and were converged in every semilocal one, while any hybrid's values are single points. An adsorption energy is from the clean slab and the free atom, and is negative where the atom binds. Against 26 measured adsorption energies of metal atoms, nearly all on metals, r²SCAN+rVV10's median error is 26% (0.53 eV; always guessing the measured median gives 15%), and it binds too strongly in 21. That misses our mark of 10%."], "members": [{"member": "W(100)", "note": "Its own record lists a doubt.", "r²SCAN+rVV10": -7.181, "PBEsol": -7.723, "RPBE": -6.39}, {"member": "W(110)", "r²SCAN+rVV10": -6.66, "PBEsol": -6.997, "RPBE": -5.883}, {"member": "W(211)", "note": "Its own record lists a doubt.", "PBEsol": -7.719, "r²SCAN+rVV10": -7.359, "RPBE": -6.482}], "agreement": {"margin": 0.02, "all methods": {"on_each_member's_sign": {"agree": 3, "disagree": 0}, "on_each_pair's_order": {"agree": 2, "disagree": 0, "too_close_to_tell": 1}}, "PBEsol against r²SCAN+rVV10": {"on_each_member's_sign": {"agree": 3, "disagree": 0}, "on_each_pair's_order": {"agree": 2, "disagree": 0, "too_close_to_tell": 1}, "mean_difference": -0.413, "mean_absolute_difference_as_percent_of_the_mean_size": 5.8, "mean_absolute_difference_in_changes_between_members_as_percent_of_their_mean_size": 29.3}, "RPBE against r²SCAN+rVV10": {"on_each_member's_sign": {"agree": 3, "disagree": 0}, "on_each_pair's_order": {"agree": 3, "disagree": 0}, "mean_difference": 0.815, "mean_absolute_difference_as_percent_of_the_mean_size": 11.5, "mean_absolute_difference_in_changes_between_members_as_percent_of_their_mean_size": 14.3}}}]}